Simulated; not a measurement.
{"formula": "AcPdPtO6", "space_group": "P-31c", "property": "electric field gradients and quadrupole couplings", "method": {"name": "r²SCAN", "program": "dft", "known_error": "In our tests on 74 crystals, none a known magnet or with a U, 83 quadrupole couplings lay typically 10% from the measured ones, but small ones can be far off, and in four salts with nearly degenerate d orbitals Fe's Mössbauer splittings were mostly 1.6 to 3 times too large."}, "notes": ["The gradients are for atoms at rest. Vzz is the tensor's principal value of largest size. A coupling is the size of eQVzz/h, for the isotope's tabulated quadrupole moment Q (Stone, IAEA, INDC(NDS)-0833, 2021).", "Spin–orbit coupling is left out, which can move the gradients at and beside Pt. In our tests it moved some heavy elements' by next to nothing, and Bi's in Bi₂Se₃ by over half.", "We haven't compared a gradient at Ac with measurement, so the known error doesn't cover it.", "The gradients are those of the magnetic state, whose order, uneven filling of the orbitals or slight distortion can give a site a gradient or an asymmetry that the structure's symmetry forbids. Where it makes a site's atoms differ, the largest is given. An NQR line leaves out the hyperfine field of that order, which would split it.", "The remaining notes are on the crystal's structure and ground state.", "Without a U, r²SCAN can turn an insulating oxide or halide with moments into a metal.", "r²SCAN can give a metal moments that are too large, or that the real one lacks, and can choose the wrong order."], "caution": "Some of these results are doubtful; see the notes after them.", "values": {"sites": {"Pd": {"Vzz_1e21_V_per_m2": null}, "Pt": {"Vzz_1e21_V_per_m2": null}, "Ac": {"Vzz_1e21_V_per_m2": -22.7, "asymmetry": 0.0}, "O": {"Vzz_1e21_V_per_m2": -11.6, "asymmetry": 0.47, "Vzz_axis": "at 89° to its shortest bond (to Pt)", "isotope": "17O", "quadrupole_coupling_size_MHz": 7.2, "highest_NQR_line_MHz": 2.08}}}, "structure": {"cell": {"a": 5.237, "c": 10.721}, "sites": [["Pd", "2c", "1/3", "2/3", 0.25], ["Pt", "2d", "2/3", "1/3", 0.25], ["Ac", "2b", 0, 0, 0], ["O", "12i", 0.0014, 0.3705, 0.6479]], "relaxed_in": "r²SCAN", "starting_structure": "a calculated one from the Alexandria database"}, "ground_state": {"method": "r²SCAN", "program": "dft", "energy_above_hull_meV_per_atom": 76, "magnetic_order": "ferromagnetic", "kind_of_order_is_decided_in_this_method": false}, "notes_on_the_results": {"notes": ["In 10²¹ V/m², Vzz comes out as −0.93 (asymmetry 0.00) at Pd and −6.71 (asymmetry 0.00) at Pt. That isn't given as a value, since it's what is left of large parts that cancel, on which our codes have disagreed.", "By Löwdin's projections, O's p orbital along the axis of Vzz holds 1.80 electrons, and the two across it 1.53 each on average. These counts move charge from anions to cations, so they compare only between sites with like neighbours, and to about 0.03 electron. In our tests such counts followed large changes of a gradient, but not always those of about 10%.", "At Ac, a coarser mesh of k-points may change the gradient by up to a quarter, or by 0.04 × 10²¹ V/m² where it is small.", "The remaining notes are on the crystal's structure and ground state.", "The magnetic order is undecided, since the lowest states are too close to rank with confidence.", "Spin–orbit coupling takes the ground state's largest spin moment from 0.23 to 0.13 μB."]}, "run_times": {"this_property": ["r²SCAN single point with electric field gradients, 2 runs (18 atoms, spin-polarised): 52 s (500 k-points) and 89 s (864 k-points) on 16 vCPUs (Intel Xeon).", "r²SCAN single point (18 atoms, 600 k-points, spin-polarised): 1.8 min on 16 vCPUs (Intel Xeon).", "Together these used 66 vCPU-minutes."]}}